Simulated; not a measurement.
{"formula": "Ba2Pt6SnGe", "space_group": "C2/m", "property": "relaxed structure and formation energy", "method": {"name": "r²SCAN", "program": "our DFT code", "known_error": "On alloys and other crystals with few anions or none in our tests, it missed measured formation enthalpies by 0.05 eV per atom and volumes by 1.5% on average. Its competing phases and elements may have used any of our builds. Put on one zero, their energies agreed within 0.13 meV per atom in nine of ten, but about one magnetic run in fifty ended in another state."}, "notes": ["A learned potential took the relaxation's first steps, and DFT finished it. No distortion of lower symmetry was looked for, except any that an order of spins or orbitals brings, so the crystal may be unstable against one.", "The values with spin–orbit coupling rest on a further run, with no atom moved. All the others leave it out. In our tests on six compounds, our DFT code and VASP differed by 0.01 eV per atom on average in the coupling's effect on the formation energy.", "The hull is built from a list of measured and predicted phases of these elements, in the same method. Most of those were relaxed by a learned potential and then loosely by DFT, which in a few left the potential's cell as it was.", "In our tests the cohesive energies of 22 transition metals missed by 0.4 eV per atom on average, and a compound carries its elements' errors in proportion.", "The states at the Fermi level are averaged over about 0.1 eV.", "A label such as Pt1 counts that element's sites, in the structure's order.", "The formation energy is relative to bcc Ba, fcc Pt, grey Sn and diamond Ge.", "Our list of phases has no other structure of this formula, so none was compared.", "r²SCAN puts grey tin, the reference for Sn, about 0.1 eV per atom too far below white tin, the metal (against the real difference in Mehl et al., arXiv:2010.07168). So a metal's formation energy can be about 0.1 eV too high for each Sn atom, as our fit to measured intermetallics also finds, with a wide scatter. That changes its energy above the hull only where elemental Sn is a competing phase."], "structure": {"cell": {"a": 12.47, "b": 5.665, "c": 8.553, "beta": 130.53}, "sites": [["Ba", "4i", 0.2482, 0, 0.8057], ["Pt", "4i", 0.2526, 0, 0.378], ["Pt", "8j", 0.0342, 0.251, 0.2931], ["Sn", "2a", 0, 0, 0], ["Ge", "2d", 0, 0.5, 0.5]], "relaxed_in": "r²SCAN", "before_relaxation": {"source": "a calculated one from the Alexandria database", "space_group": "C2/m", "cell": {"a": 12.59, "b": 5.723, "c": 8.628, "beta": 130.58}, "sites": [["Ba", "4i", 0.2492, 0, 0.8038], ["Pt", "4i", 0.2524, 0, 0.3818], ["Pt", "8j", 0.0323, 0.2509, 0.2915], ["Sn", "2a", 0, 0, 0], ["Ge", "2d", 0, 0.5, 0.5]]}}, "values": {"formation_energy_eV_per_atom": -0.741, "energy_above_hull_meV_per_atom": 24, "cohesive_energy_eV_per_atom": 5.27, "band_gap_eV": 0.0, "states_at_fermi_level_per_eV_per_atom": 0.27, "unenhanced_sommerfeld_coefficient_mJ_per_K2_per_mol_of_atoms": 0.64, "density_g_per_cm3": 11.83, "volume_Å3_per_atom": 22.96, "magnetic_order": "none", "formation_energy_with_spin_orbit_eV_per_atom": -0.696, "band_gap_with_spin_orbit_eV": 0.0, "states_at_fermi_level_with_spin_orbit_per_eV_per_atom": 0.28, "dimensions_of_bonding": 3, "is_polar": false, "nearest_neighbours_Å": {"Pt–Ge": 2.51, "Pt–Sn": 2.66, "Ba–Pt": 3.24}, "neighbours": {"Ba": "11 Pt at 3.24 to 3.69 Å, 2 Sn at 3.72 Å and 2 Ge at 3.73 Å [1 more Sn at 4.36 Å]", "Pt1": "1 Ge at 2.53 Å, 1 Sn at 2.67 Å, 4 Pt (2 at 2.69 and 2 at 2.72 Å) and 3 Ba (2 at 3.24 and 1 at 3.69 Å) [2 more Pt at 3.54 Å]", "Pt2": "1 Ge at 2.51 Å, 1 Sn at 2.66 Å, 4 Pt at 2.69 to 2.84 Å and 4 Ba at 3.36 to 3.63 Å", "Sn": "6 Pt (4 at 2.66 and 2 at 2.67 Å) and 4 Ba at 3.72 Å [2 more Ba at 4.36 Å]", "Ge": "6 Pt (4 at 2.51 and 2 at 2.53 Å)"}, "lowest_mixture_of_other_formulas": [{"formula": "BaPt3Ge", "space_group": "P4mm", "share_of_atoms": 0.5, "formation_energy_eV_per_atom": -0.77, "structure_is_from": "our own calculations"}, {"formula": "BaPt2", "space_group": "Fd-3m", "share_of_atoms": 0.3, "formation_energy_eV_per_atom": -0.863, "structure_is_from": "the Materials Project"}, {"formula": "PtSn", "space_group": "P6_3/mmc", "share_of_atoms": 0.2, "formation_energy_eV_per_atom": -0.607, "structure_is_from": "the Materials Project"}], "energy_above_that_mixture_meV_per_atom": 24}, "notes_on_the_results": {"notes": ["No lower state came from starting with parallel spins.", "Its electrons could fill whole bands, but these overlap the next by at least 1.16 eV."]}, "run_times": {"relaxation_and_ground_state": ["The learned potential PET-MAD, first guess at the structure, which DFT may not use (10 atoms): 14 s on 4 vCPUs (AMD EPYC).", "Our DFT code, r²SCAN single point, 2 runs (10 atoms): 18 s (45 k-points, spin-polarised) and 20 s (160 k-points, light settings) on 4 vCPUs (AMD EPYC).", "Our DFT code, r²SCAN single point, 3 runs (10 atoms): from 10 s to 13 s (both of those: 160 k-points, spin-polarised, light settings) on 16 vCPUs (AMD EPYC), summing to 36 s.", "Our DFT code, r²SCAN relaxation (10 atoms, 180 k-points, 6 steps): 12 s on 16 vCPUs (AMD EPYC).", "Our DFT code, r²SCAN single point with band energies (10 atoms, 200 k-points, bands at 300 k-points): 17 s on 16 vCPUs (AMD EPYC).", "Our DFT code, r²SCAN single point with density of states (10 atoms, 75 k-points, 600-point k-mesh for the density of states): 14 s on 16 vCPUs (AMD EPYC).", "Our DFT code, r²SCAN+SOC single point with density of states (10 atoms, 75 k-points, 600-point k-mesh for the density of states): 46 s on 16 vCPUs (AMD EPYC).", "Together these used 37 vCPU-minutes."]}}